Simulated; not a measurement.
{"formula": "AgCu2TaSe4", "space_group": "P-42m", "property": "point defect", "of": {"defect": "Cu on Ta's site"}, "method": {"name": "DD-RSH-CAM supercell at one k-point, with the atoms held where r²SCAN+rVV10 left them after a search in PBEsol, and corrected for its size", "program": "VASP 6.6.1, with our DFT code for the band gap and the permittivities, and pydefect 0.10.1 for the correction"}, "notes": ["Charges from +2 to −4 were calculated, in a supercell of 48 atoms whose images lie 10.0 Å apart. There, at one mean-value k-point, away from Γ, VASP relaxed 26 defect structures with PBEsol, and then, with r²SCAN+rVV10, the best at each charge that the defect held. A relaxation stops, often at its first step in the second functional, once it is predicted to gain under 4 meV more in the first or 8 meV in the second, and that gain is counted. One that runs out of steps may have up to 50 meV left. The size correction (after Kumagai and Oba) uses a static permittivity of 6.1 to 6.7 by axis.", "Where Cu has a partly filled d or f shell, its levels are less sure, since its structures and spins come from semilocal functionals, and a hybrid too can misplace such a shell.", "Each charge's spin was chosen at a k-point that splits degenerate levels, and in PBEsol unless another came close there, so a higher one may be the true one. Only the nearest neighbours are listed, so longer bonds may be left out.", "The remaining notes are on the crystal's structure and ground state.", "r²SCAN+rVV10 puts Cu's and Ag's filled d levels too high, so such a compound's gap is typically 0.6 to 1.1 eV too narrow, and can close."], "caution": "Some of these results are doubtful; see the notes after them.", "structure": {"cell": {"a": 5.651, "c": 6.056}, "sites": [["Ag", "1a", 0, 0, 0], ["Cu", "2f", 0.5, 0, 0.5], ["Ta", "1c", 0, 0, 0.5], ["Se", "4n", 0.2555, 0.2555, 0.2748]], "relaxed_in": "r²SCAN+rVV10", "starting_structure": "a calculated one, made by putting other elements into a structure from the Materials Project or the Crystallography Open Database and relaxing it with the learned potential PET-OMat"}, "values": {"host_band_gap_eV": 2.81, "stable_charges": [1, -1, -2, -3], "further_charges_may_be_stable": true, "transition_levels": [{"charges": "+1/-1", "above_valence_band_eV": 0.78, "below_conduction_band_eV": 2.03}, {"charges": "-1/-2", "above_valence_band_eV": 1.69, "below_conduction_band_eV": 1.13}, {"charges": "-2/-3", "above_valence_band_eV": 2.34, "below_conduction_band_eV": 0.47}]}, "ground_state": {"method": "r²SCAN+rVV10", "program": "our DFT code", "energy_above_hull_meV_per_atom": 0, "magnetic_order": "none"}, "notes_on_the_results": {"notes": ["VASP then ran DD-RSH-CAM on seven of the defect's structures and on the perfect cell, with the atoms held. Those are the states that were stable in r²SCAN or might become so, with any other spin that lay lowest in PBEsol but that neither of the two could hold, and the hybrid hasn't tested any other charge. The valence-band top is the perfect cell's highest level, moved by r²SCAN's step from its k-point to the true top, and the gap of 2.8 eV is DD-RSH-CAM's by our DFT code. These values leave out spin–orbit coupling, which narrows the ground state's gap by 0.03 eV. DD-RSH-CAM's share of exact exchange falls from 100% at short range to 16% at long range, which is the inverse of the crystal's electronic permittivity, and is half way between at 0.4 Å. Where a band edge is made of d levels whose shell isn't full, DD-RSH-CAM's gap can be far too wide: by 1 to 3 eV in the monoxides from MnO to NiO (Liu et al., 2020, J. Phys.: Condens. Matter 32, 015502). In our tests it is 0.7 eV too wide in TiO₂, whose shell is empty, and in LiCoO₂, whose cobalt has no moment, it is 6.5 eV where HSE06 gives 4.2. In our tests DD-RSH-CAM gives Cu₂O its measured gap, but makes those of CuCl, CuBr and CuI 0.5 to 0.8 eV too wide.", "As the Fermi level rises through the gap, the defect's charge goes from +1 to −1, then −2, then −3. (+1/−1) lies 0.78 eV above the valence-band top and 2.03 eV below the conduction-band bottom. It takes more than one electron at once (negative U), and there the charge 0 lies 0.12 eV higher. (−1/−2) lies 1.69 eV above the valence-band top and 1.13 eV below the conduction-band bottom. (−2/−3) lies 2.34 eV above the valence-band top and 0.47 eV below the conduction-band bottom.", "Counting from the valence-band top, the study from r²SCAN+rVV10's energies, in HSE06's gap of 2.3 eV, has (+1/0) at 0.24 eV; (0/−1) at 0.85 eV; (−1/−2) at 1.75 eV; (−2/−3) at 2.26 eV. That puts (+1/0) 2.08 eV, (0/−1) 1.46 eV, (−1/−2) 0.56 eV and (−2/−3) 0.05 eV below HSE06's conduction-band bottom.", "At a charge of −3, with one unpaired electron and 77% of the atoms' spin on one Cu, it has 3 Se at 2.45 to 2.52 Å, 4 Cu at 2.47 to 2.64 Å and 2 Ag at 2.71 to 2.82 Å, where Ta had 4 Se at 2.46 Å and 4 Cu at 2.83 Å (of which 1 Se is now 3.57 Å away), and lies 0.4 Å off the site. At a charge of −2, with two unpaired electrons and 45% of the atoms' spin on one Cu, it has 4 Se at 2.49 to 2.54 Å, 1 Ag at 2.71 Å and 4 Cu at 2.72 to 2.77 Å, where Ta had 4 Se at 2.46 Å and 4 Cu at 2.83 Å. At a charge of −1, with three unpaired electrons and 76% of the atoms' spin on four Se and one Cu, it has 4 Se at 2.47 Å, 4 Cu at 2.75 Å and 1 Ag at 2.89 Å, where Ta had 4 Se at 2.46 Å, 4 Cu at 2.83 Å and 1 Ag at 3.03 Å. At a charge of +1, with one unpaired electron and 70% of the atoms' spin on three Cu, it has 4 Se at 2.42 Å, 4 Cu at 2.74 to 2.78 Å and 1 Ag at 2.91 Å, where Ta had 4 Se at 2.46 Å, 4 Cu at 2.83 Å and 1 Ag at 3.03 Å.", "At a charge of +1, DD-RSH-CAM leaves a force of 1.1 eV/Å, net of any in the perfect cell, on an atom, so that state might gain up to some tenths of an eV by relaxing.", "The closed shell at a charge of −4 didn't come out stable, but may be, since in r²SCAN the size correction and the valence-band top's move to HSE06's come to over two thirds of its level's height."], "on_the_method": {"known_error": "This sort of defect wasn't checked systematically, but donors' levels deeper than 0.1 eV were 0.4 eV from measured ones on average, and anion vacancies' 0.2 eV."}}, "run_times": {"this_property": ["Our DFT code, r²SCAN DFPT permittivity and Born charges with their ground state (8 atoms, 5×5×5 k-mesh, further k-points of its own for the field's response): 80 s on 4 vCPUs (Intel Xeon Platinum 8259CL).", "Our DFT code, RPA@r²SCAN dielectric matrix at one q-point with its ground state (8 atoms, 2 k-points, 807 empty bands, 150 eV screening cutoff): 18 s on 16 vCPUs (Intel Xeon).", "Our DFT code, DD-RSH-CAM single point (8 atoms, 54 k-points): 70 s on 16 vCPUs (Intel Xeon).", "Our DFT code, DD-RSH-CAM's screened stand-in single point with band energies (8 atoms, 54 k-points, bands at 8 k-points): 2.2 min on 16 vCPUs (Intel Xeon).", "Our DFT code, r²SCAN single point, 2 runs (8 atoms): 6 s (48 k-points) and 15 s (192 k-points) on 4 vCPUs (AMD EPYC).", "Our DFT code, r²SCAN single point with band energies, 2 runs (8 atoms, 48 k-points): 6 s (bands at 13 k-points) and 16 s (bands at 41 k-points) on 4 vCPUs (AMD EPYC).", "Our DFT code, HSE06 single point with band energies (8 atoms, 54 k-points, bands at 8 k-points): 92 s on 16 vCPUs (Intel Xeon).", "Our DFT code, r²SCAN single point with band energies (8 atoms, 5×5×5 k-mesh, bands at 4 k-points): 7 s on 4 vCPUs (AMD EPYC).", "Our DFT code, r²SCAN DFPT Γ-point phonons, permittivity and Born charges with their ground state (8 atoms, 5×5×5 k-mesh, further k-points of its own for the field's response): 52 s on 16 vCPUs (Intel Xeon).", "pydefect, finite-size charge corrections, 33 runs: 1 to 3 s each on 4 vCPUs, summing to 68 s.", "Its runs, timed or not, include those on the perfect crystal, and the semilocal search for the defect's structures."]}}